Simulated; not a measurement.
{"formula": "BaAlGeF", "space_group": "P4/nmm", "property": "Bader charges", "method": {"name": "r²SCAN, with Bader's analysis of the density", "program": "our DFT code", "known_error": "In our tests on over 100 crystals, our DFT code's and VASP's mean charges of an element differed by 0.01 e in the median, and by about 0.3 e at most, in perchlorates, where our DFT code's match a calculation with all the electrons."}, "notes": ["A Bader charge is not an oxidation state: in a salt it's usually smaller, and in an alloy it also counts how the atoms share the space.", "Our own script averages the atoms' charges, and gives any maximum of the density on a bond between two like atoms of a non-metal or metalloid to those atoms.", "Electrons between the atoms, as in an electride, count as an atom's unless the density has a maximum there."], "caution": "The crystal's structure or ground state is in some doubt; see the notes after the results.", "structure": {"origin_choice": 2, "cell": {"a": 4.227, "c": 9.894}, "sites": [["Ba", "2c", 0.25, 0.25, 0.3418], ["Al", "2a", 0.75, 0.25, 0], ["Ge", "2c", 0.25, 0.25, 0.8452], ["F", "2b", 0.75, 0.25, 0.5]], "relaxed_in": "r²SCAN", "starting_structure": "a calculated one from the Materials Project"}, "values": {"mean_charges_e": {"Ba": 1.54, "Al": 1.62, "Ge": -2.31, "F": -0.86}, "mean_basin_volumes_Å3": {"Ba": 25.3, "Al": 10.0, "Ge": 38.2, "F": 15.0}}, "ground_state": {"method": "r²SCAN", "program": "our DFT code", "energy_above_hull_meV_per_atom": 0, "magnetic_order": "none"}, "notes_on_the_results": {"notes": ["The remaining notes are on the crystal's structure and ground state.", "The ground state's bands, in r²SCAN, touch or overlap only slightly, and that functional can close a real gap."]}, "run_times": {"this_property": ["Our DFT code, r²SCAN single point with Bader charges (8 atoms, 486 k-points): 13 s on 4 vCPUs (AMD EPYC)."]}}